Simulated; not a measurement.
{"formula": "Ti3Au4In", "space_group": "P4/mmm", "property": "plasma frequency and Fermi velocity", "method": {"name": "r²SCAN", "program": "The DFT code and BoltzTraP2 26.3.1", "known_error": "In our tests on 28 metals, its plasma frequencies missed the measured ones by 13% in the median and were mostly too high, most of all in the magnets Fe and FeSn, at 1.7 and 2.6 times the measured."}, "notes": ["BoltzTraP2 interpolated the bands from 147 irreducible k-points. The sums over the Fermi surface are at 300 K, without spin–orbit coupling. The plasma frequency is Drude's, unscreened. All electrons are taken to have one mean free path λ, which isn't calculated. Correlations that make electrons heavier are left out.", "These are the figures of the magnetic order that is given, and can change much with that order.", "The remaining notes are on the crystal's structure and ground state.", "r²SCAN can give a metal moments that are too large, or that the real one lacks, and can choose the wrong order."], "values": {"plasma_frequency_eV": 4.14, "rms_fermi_velocity_1e5_m_per_s": 4.24, "resistivity_times_mean_free_path_1e-16_ohm_m2": 13.3, "lowest_plasma_frequency_eV": 3.35, "highest_plasma_frequency_eV": 4.48, "resistivity_times_mean_free_path_along_best_axis_1e-16_ohm_m2": 12.2, "resistivity_times_mean_free_path_along_worst_axis_1e-16_ohm_m2": 15.9, "spin_polarisation_of_current_percent": -7}, "structure": {"cell": {"a": 4.296, "c": 7.639}, "sites": [["Ti", "1a", 0, 0, 0], ["Ti", "1b", 0, 0, 0.5], ["Ti", "1c", 0.5, 0.5, 0], ["Au", "4i", 0, 0.5, 0.2417], ["In", "1d", 0.5, 0.5, 0.5]], "relaxed_in": "r²SCAN", "starting_structure": "a calculated one from the Alexandria database"}, "ground_state": {"method": "r²SCAN", "program": "dft", "energy_above_hull_meV_per_atom": 62, "magnetic_order": "ferromagnetic"}, "notes_on_the_results": {"notes": ["The plasma frequency is 4.48 eV in the ab plane and 3.35 along c, with a root mean square of 4.14.", "The resistivity times λ is 12.2 × 10⁻¹⁶ Ω m² in the ab plane and 15.9 along c, with a harmonic mean of 13.3.", "The mean plasma frequency is 2.83 eV for the majority spin and 3.02 eV for the minority spin, which add in squares. In these sums the two spins have 0.39 and 0.25 states per eV and atom, with root-mean-square velocities of 3.73 and 4.92 × 10⁵ m/s. With one relaxation time, the current's spin polarisation is 7%, in favour of the minority spin."]}, "run_times": {"this_property": ["r²SCAN single point with band energies, 3 runs (8 atoms, 640 k-points, spin-polarised): from 11 s (bands at 65 k-points) to 32 s (bands at 147 k-points) on 16 vCPUs, summing to 65 s.", "BoltzTraP2, band interpolation and Boltzmann transport, 2 runs (8 atoms): 9 s (14 bands, 65 irreducible k-points) and 9 s (15 bands, 147 irreducible k-points) on 4 vCPUs (Intel Xeon).", "Together these used 19 vCPU-minutes."]}}